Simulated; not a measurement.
{"formula": "Li2SiO3", "space_group": "Cmc2_1", "property": "an error bar on a formation energy", "method": {"name": "BEEF-vdW's ensemble, starting from the crystal as relaxed in r²SCAN", "program": "VASP 6.6.1", "settings": {"compare": "elements"}, "run_in": "BEEF-vdW", "as_run": ["Energies in BEEF-vdW, by VASP. Each spread is one standard deviation over its ensemble of functionals, with the structures and densities held.", "The crystal was relaxed again in BEEF-vdW, and its volume grew by 3.7%."], "by_quantity": ["formation energy: BEEF-vdW, with its ensemble's spread"], "in_general": "The crystal, its elements and competing phases are relaxed in BEEF-vdW, a trained functional with an ensemble of variants (Wellendorff et al., 2012). Of our 124 nonmagnetic compounds, 65% had a measured enthalpy within one spread. BEEF-vdW's formation enthalpies were 0.18 eV per atom too shallow for insulators, 0.12 for carbides, nitrides and borides, and about right for intermetallics. The spread misses errors that all variants share, as in NiO. VASP gives the energies, their parts, forces and stresses, and ASE makes the ensemble's members from the parts. Our own scripts step the structures to their minima, take differences between phases, and work out the members' spread and shares."}, "notes": ["Energies in BEEF-vdW, by VASP. Each spread is one standard deviation over its ensemble of functionals, with the structures and densities held.", "It wasn't set against any competing phase."], "values": {"formation_energy_in_BEEF-vdW_in_eV_per_atom": -2.58, "spread_of_the_formation_energy_over_BEEF-vdW's_ensemble_in_eV_per_atom": 0.233}, "structure": {"cell": {"a": 9.354, "b": 5.364, "c": 4.665}, "sites": [["Li", "8b", 0.1741, 0.1562, 0], ["Si", "4a", 0, 0.3282, 0.4959], ["O", "4a", 0, 0.3844, 0.8503], ["O", "8b", 0.1452, 0.1902, 0.4127]], "relaxed_in": "r²SCAN", "starting_structure": "a measured one from the Crystallography Open Database"}, "notes_on_the_results": {"notes": ["The crystal was relaxed again in BEEF-vdW, and its volume grew by 3.7%.", "Formation energy: −2.580 eV per atom, with a spread of 0.233, from bcc Li (space group Im-3m), Si (space group Fd-3m) and O₂ molecules."], "on_the_method": {"uncertainty_of_the_calculation": {"formation energy": "0.23 eV per atom"}}}, "run_times": {"this_calculation": ["VASP, BEEF-vdW single point, 2 runs (12 atoms): 20 s (48 k-points, light settings) and 66 s (200 k-points) on 16 vCPUs (Intel Xeon).", "The learned potential PET-OMat, finite-difference Hessian to precondition DFT's relaxation (12 atoms): 12 s on 4 vCPUs (AMD EPYC).", "VASP, BEEF-vdW relaxation (12 atoms, 48 k-points, 3 steps): 63 s on 16 vCPUs (AMD EPYC).", "VASP, BEEF-vdW single point with its error ensemble, 4 runs: from 11 s (1 atom, 18×18×18 k-mesh) to 4.4 min (2 atoms, 1 k-point, spin-polarised) on 16 vCPUs, summing to 6.0 min.", "Together these used 2.3 vCPU-hours."]}}